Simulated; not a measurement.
{"formula": "Na2CaHfS4", "space_group": "P2/m", "property": "band gap", "method": {"name": "HSE06, without phonons or spin–orbit coupling, but for the values that name the coupling", "program": "dft", "known_error": "In our tests on 150 semiconductors to which it gave 1 to 4 eV, HSE06 missed the measured gap by 0.3 eV on average, and was up to about 1 eV too narrow in ionic ones."}, "notes": ["The change that spin–orbit coupling makes to the gap is from HSE06 made self-consistent with it."], "structure": {"cell": {"a": 6.792, "b": 3.847, "c": 6.926, "beta": 108.32}, "sites": [["Na", "1a", 0, 0, 0], ["Na", "1e", 0.5, 0.5, 0], ["Ca", "1f", 0, 0.5, 0.5], ["Hf", "1g", 0.5, 0, 0.5], ["S", "2m", 0.2682, 0, 0.7242], ["S", "2n", 0.2797, 0.5, 0.2804]], "relaxed_in": "r²SCAN", "starting_structure": "a calculated one from the Alexandria database"}, "values": {"band_gap_eV": 2.19, "gap_type": "direct", "valence_top_at": "Γ", "conduction_bottom_at": "Γ", "least_direct_gap_eV": 2.19, "band_gap_with_spin_orbit_eV": 2.18, "least_direct_gap_with_spin_orbit_eV": 2.18}, "ground_state": {"method": "r²SCAN", "program": "dft", "energy_above_hull_meV_per_atom": 33, "band_gap_eV": 1.61, "band_gap_with_spin_orbit_eV": 1.61, "magnetic_order": "none"}, "run_times": {"this_property": ["HSE06 single point with band energies (8 atoms, 54 k-points, bands at 3 k-points): 20 s on 16 vCPUs (Intel Xeon).", "HSE06 single point (8 atoms, 30 k-points): 12 s on 16 vCPUs (Intel Xeon).", "HSE06+SOC single point (8 atoms, 30 k-points): 48 s on 16 vCPUs (Intel Xeon).", "Together these used 21 vCPU-minutes."]}}